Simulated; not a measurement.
{"formula": "Li7O2Br3", "space_group": "I4/mmm", "property": "phonon spectrum", "method": {"name": "harmonic phonons by finite displacements in r²SCAN", "program": "The DFT code for the forces and phonopy 4.13 for the interpolation, with our own scripts for the force constants and sums", "known_error": "In our tests of r²SCAN on insulators without moments, the highest optical frequency at Γ, without any longitudinal shift, was typically 1.3% from the measured one (91 crystals) and the entropy at 298 K 1.2% (62), with nine in ten within about 6 and 4%, but one soft polar mode was 30% too low."}, "notes": ["The force constants are from frozen waves at 10 distinct wavevectors, on a superlattice that is at least 11 Å across.", "The LO–TO splitting is from Born charges and ε∞ found by perturbation theory with r²SCAN.", "The optical frequencies at Γ are without the shift of the longitudinal modes.", "The sums over the modes are given whether or not the crystal survives to each temperature, and leave out anharmonicity and thermal expansion.", "An instability between the calculated wavevectors could be missed, as could a weak one to a uniform strain.", "The Debye temperature is that of a Debye spectrum with the same mean frequency, and can lie far from the usual one, which rests on the sound waves.", "The dispersion's lines are in the reciprocal axes of the conventional cell, and run from Γ up to the wave that doubles the primitive cell. At ζ = 0 the longitudinal modes have their shift for that direction.", "Wavevectors q are in the reciprocal axes of the conventional cell.", "The remaining notes are on the crystal's structure and ground state.", "The gap in r²SCAN is typically 20 to 30% too narrow, by our tests."], "structure": {"cell": {"a": 3.931, "c": 21.619}, "sites": [["Li", "2a", 0, 0, 0], ["Li", "4e", 0, 0, 0.1785], ["Li", "8g", 0, 0.5, 0.0923], ["O", "4e", 0, 0, 0.0912], ["Br", "2b", 0, 0, 0.5], ["Br", "4e", 0, 0, 0.3119]], "relaxed_in": "r²SCAN", "starting_structure": "a calculated one from the Materials Project"}, "values": {"has_imaginary_modes": false, "highest_frequency_cm-1": 615, "optical_frequencies_at_gamma_cm-1": [76, 76, 84, 84, 101, 104, 152, 152, 153, 155, 155, 223, 223, 223, 226, 226, 254, 268, 268, 268, 366, 366, 370, 370, 426, 428, 457, 483, 483, 484, 484, 490, 597], "highest_longitudinal_frequency_at_gamma_cm-1": 615, "frequencies_at_zone_boundary_cm-1": {"q = (0, 0, 1)": [39, 39, 52, 53, 53, 72, 92, 92, 119, 153, 153, 154, 154, 193, 224, 224, 225, 225, 234, 254, 268, 268, 268, 367, 367, 369, 369, 427, 447, 453, 483, 483, 484, 484, 602, 610], "q = (1/2, 0, 1/2)": [77, 77, 77, 78, 96, 98, 105, 111, 124, 152, 173, 176, 184, 192, 213, 257, 266, 266, 271, 275, 279, 315, 342, 347, 353, 353, 382, 445, 452, 473, 479, 480, 488, 524, 536, 549], "q = (1/2, 1/2, 0)": [87, 91, 93, 96, 107, 110, 113, 116, 119, 134, 137, 138, 142, 165, 171, 242, 243, 267, 296, 321, 321, 356, 356, 371, 378, 378, 389, 390, 391, 391, 397, 450, 469, 487, 583, 593]}, "dispersion_cm-1": {"(ζ, 0, 0)": {"ζ = 0": [0, 0, 0, 76, 76, 84, 86, 101, 104, 152, 153, 155, 155, 198, 223, 223, 226, 226, 231, 254, 268, 268, 268, 366, 366, 370, 426, 428, 450, 457, 483, 483, 484, 490, 569, 597], "ζ = 1/2": [77, 77, 77, 78, 96, 98, 105, 111, 124, 152, 173, 175, 185, 192, 212, 257, 266, 266, 271, 275, 279, 315, 341, 349, 352, 353, 382, 443, 459, 465, 479, 480, 494, 518, 541, 546], "ζ = 1": [39, 39, 52, 53, 53, 72, 92, 92, 119, 153, 153, 154, 154, 193, 224, 224, 225, 225, 234, 254, 268, 268, 268, 367, 367, 369, 369, 427, 447, 453, 483, 483, 484, 484, 602, 610]}, "(ζ, ζ, 0)": {"ζ = 0": [0, 0, 0, 76, 76, 84, 86, 101, 104, 152, 153, 155, 155, 198, 223, 223, 226, 226, 231, 254, 268, 268, 268, 366, 366, 370, 426, 428, 450, 457, 483, 483, 484, 490, 569, 597], "ζ = 1/4": [71, 73, 79, 86, 98, 101, 103, 106, 110, 156, 167, 167, 169, 184, 191, 225, 236, 239, 293, 294, 301, 311, 332, 359, 360, 369, 398, 405, 431, 443, 443, 484, 484, 499, 564, 567], "ζ = 1/2": [87, 91, 93, 96, 107, 110, 113, 116, 119, 134, 137, 138, 142, 165, 171, 242, 243, 267, 296, 321, 321, 356, 356, 371, 378, 378, 389, 390, 391, 391, 397, 450, 469, 487, 583, 593]}, "(0, 0, ζ)": {"ζ = 0": [0, 0, 0, 76, 76, 84, 84, 101, 111, 152, 152, 155, 155, 203, 223, 223, 223, 226, 226, 254, 268, 268, 268, 366, 366, 370, 370, 428, 442, 460, 483, 483, 484, 484, 597, 615], "ζ = 1/2": [23, 23, 30, 66, 66, 89, 89, 89, 116, 152, 152, 155, 155, 197, 223, 223, 226, 226, 230, 254, 268, 268, 268, 367, 367, 370, 370, 428, 444, 457, 483, 483, 484, 484, 599, 613], "ζ = 1": [39, 39, 52, 53, 53, 72, 92, 92, 119, 153, 153, 154, 154, 193, 224, 224, 225, 225, 234, 254, 268, 268, 268, 367, 367, 369, 369, 427, 447, 453, 483, 483, 484, 484, 602, 610]}}, "density_of_states": {"bin_width_cm-1": 40, "percent_of_modes": [0, 6, 18, 5, 10, 7, 7, 5, 9, 8, 6, 8, 5, 3, 3, 0]}, "mean_frequency_cm-1": 275, "mean_frequency_by_element_cm-1": {"Li": 326, "O": 364, "Br": 97}, "debye_temperature_of_the_mean_frequency_K": 528, "widest_gap_cm-1": 10, "branch_groups": [{"branches": 9, "range_cm-1": [0, 124], "kinetic_energy_percent": {"Br": 95}}, {"branches": 27, "range_cm-1": [134, 615], "kinetic_energy_percent": {"Li": 77, "O": 22}}], "zero_point_energy_meV_per_atom": 51.2, "vibrational_free_energy_meV_per_atom": {"50 K": 51, "100 K": 48, "200 K": 36, "298 K": 14, "600 K": -90, "1000 K": -286}, "vibrational_entropy_J_per_K_mol_atoms": {"50 K": 2.2, "100 K": 7.2, "200 K": 17.0, "298 K": 24.8, "600 K": 40.6, "1000 K": 53.0}, "isochoric_heat_capacity_J_per_K_mol_atoms": {"50 K": 4.6, "100 K": 10.4, "200 K": 17.8, "298 K": 21.0, "600 K": 23.8, "1000 K": 24.5}, "isochoric_specific_heat_at_298_K_J_per_g_K": 0.787, "mean_on_site_force_constant_N_per_m": {"Li": 50, "O": 138, "Br": 50}, "rms_displacement_along_one_axis_at_298_K_Å": {"Li": 0.143, "O": 0.093, "Br": 0.113}, "rms_displacement_along_one_axis_at_0_K_Å": {"Li": 0.095, "O": 0.059, "Br": 0.049}, "rms_displacement_by_axis_at_298_K_Å": {"Li": {"c": 0.145, "perpendicular to c": 0.142}, "O": {"c": 0.099, "perpendicular to c": 0.09}, "Br": {"c": 0.117, "perpendicular to c": 0.111}}}, "ground_state": {"method": "r²SCAN", "program": "dft", "energy_above_hull_meV_per_atom": 23, "magnetic_order": "none"}, "notes_on_the_results": {"notes": ["The zone's boundary is listed only where a wave doubles the cell. The softest mode there has 70% of its kinetic energy on Br, 18% on Li and 11% on O, and moves the atoms mostly perpendicular to c. Br moves furthest."]}, "run_times": {"this_property": ["r²SCAN single point, 13 runs (12 atoms, 128 k-points): 8 to 20 s each on 4 vCPUs, summing to 3.5 min.", "r²SCAN single point, 62 runs: from 7 s (24 atoms, 64 k-points) to 20 s (48 atoms, 32 k-points) on 16 vCPUs, summing to 14 min.", "r²SCAN DFPT permittivity and Born charges with their ground state (12 atoms, 64 k-points, further k-points of its own for the field's response): 16 s on 4 vCPUs (AMD EPYC).", "phonopy, phonon spectrum and thermal properties from given force constants (12 atoms): 8 s on 4 vCPUs (Intel Xeon).", "phonopy, phonon density of states from given force constants (12 atoms): 4 s on 4 vCPUs (Intel Xeon).", "phonopy, phonon dispersion from given force constants (12 atoms): 1 s on 4 vCPUs (Intel Xeon).", "Together these used 3.9 vCPU-hours."]}}